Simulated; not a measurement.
{"formula": "Cs3LiCu2Br8", "space_group": "C2/m", "property": "magnetic ground state among collinear orders", "method": {"name": "r²SCAN+U+rVV10 (U = 3 eV on Cu)", "program": "dft", "known_error": "It can choose the wrong order, or give one to a crystal that really has none, and on three antiferromagnets of divalent Cu in our tests, r²SCAN with a U made the strongest coupling 1.3 to 1.9 times the measured one. Its competing phases and elements may have used any of our builds. Put on one zero, their energies agreed within 0.13 meV per atom in nine of ten, but about one magnetic run in fifty ended in another state."}, "notes": ["The moments are spins alone, and a site's is that within a sphere whose radius is about 0.4 of its atom's shortest bond.", "A label such as Br2 counts that element's sites, in the structure's order.", "In our tests on five chlorides and bromides, the gap in r²SCAN with a U was up to 1.5 eV too narrow.", "With a U, an order of the d orbitals can distort a crystal far more than it really does."], "caution": "Some of these results are doubtful; see the notes after them.", "structure": {"cell": {"a": 12.648, "b": 7.626, "c": 9.737, "beta": 95.52}, "sites": [["Cs", "2a", 0, 0, 0], ["Cs", "4i", 0.3506, 0, 0.6356], ["Li", "2c", 0, 0, 0.5], ["Cu", "4i", 0.3189, 0, 0.2248], ["Br", "4i", 0.1599, 0, 0.3351], ["Br", "4i", 0.3443, 0, 0.9928], ["Br", "8j", 0.0964, 0.2344, 0.6863]], "relaxed_in": "r²SCAN+U+rVV10 (U = 3 eV on Cu)", "starting_structure": "a calculated one from the Alexandria database"}, "values": {"magnetic_order": "antiferromagnetic", "kind_of_order_is_decided_in_this_method": true, "net_moment_μB_per_formula_unit": 0.0, "site_moments_μB": {"Cu": [0.49, -0.49], "Br2": [0.1, -0.1], "Br3": [0.05, -0.05], "Br1": [0.06, -0.06]}, "list_of_orders": [{"order": "the ground state's order (spins opposed in all of the Cu–Cu pairs at 5.94 Å, none at 6.63 Å and all at 6.71 Å)", "energy_meV_per_magnetic_atom": -8.3}, {"order": "spins opposed in none of the Cu–Cu pairs at 5.94 Å, all at 6.63 Å and all at 6.71 Å", "energy_meV_per_magnetic_atom": -8.0}, {"order": "spins opposed in all of the Cu–Cu pairs at 5.94 Å, none at 6.63 Å and none at 6.71 Å", "energy_meV_per_magnetic_atom": -6.9}, {"order": "spins opposed in none of the Cu–Cu pairs at 5.94 Å, all at 6.63 Å and none at 6.71 Å", "energy_meV_per_magnetic_atom": -6.8}, {"order": "parallel spins", "energy_meV_per_magnetic_atom": 0}]}, "ground_state": {"method": "r²SCAN+U+rVV10", "program": "dft", "energy_above_hull_meV_per_atom": 52}, "notes_on_the_results": {"notes": ["By their coarse meshes of k-points, the list's energies can be several meV off.", "The crystal's relaxation began in space group P-3m1 with 14 atoms in the primitive cell, and didn't keep that symmetry.", "Spins are opposed in all of the Cu–Cu pairs at 5.94 Å and in none at 6.63 Å.", "This is the lowest state found from 18 collinear starts. The list's distances and energies, per Cu, are from rougher runs with fewer k-points, on the structure relaxed from parallel spins. With the full k-points, and relaxed only where that promised a gain, this state lies 8.1 meV per Cu below parallel spins. Relaxing this order promised next to no gain, so its structure is the one to which the parallel start relaxed. The list leaves out further states, from −5.3 up.", "The electrons with a U may settle in several states, and this is the lowest that a search found in this cell. The orbitals with a U have less symmetry than the starting structure, and the atoms were free to follow."]}}